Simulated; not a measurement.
{"step": "CH2C(C)CH* + O* → CH2C(C)C* + OH*", "face": "Ru(0001)", "about": "Part of a network of reactions for the thermal atomic layer deposition of Ru on itself. The slab was cut from the crystal at rev-vdW-DF2's lattice (a = 2.711, c = 4.276 Å), and is 6.4 Å thick, with its lowest 50% of atoms held. In rev-vdW-DF2's tests of this slab with Cl, CO and an adatom, a finer k-mesh than the energies' moved an energy of adsorption by up to 0.01 eV (0.5%), a wider cell (where the site was the same) by 0.01 eV (0.6%), and more held layers by 0.07 eV (3.3%), where the percentages are of those energies' mean size.", "method": "Plane-wave PAW DFT in our DFT code. rev-vdW-DF2 made the structures and vibrations, from starts that learned potentials proposed, and r²SCAN+rVV10, optB88-vdW and RPBE are single points on those structures. optB88-vdW is close kin to rev-vdW-DF2, so their agreement shows little, and RPBE has no dispersion, so it binds large fragments too weakly. A star marks what is adsorbed. Each fragment is alone in its cell on a clean face, where a film that grows is crowded and rough. Energies are electronic, with no zero-point energy unless they say so. The slab is Ru64, with its lowest 32 atoms held, in a cell of 1.02 nm² by 22.5 Å, with a dipole correction. Its k-mesh is 2×2 shifted for structures and 3×3 shifted for energies, which are extrapolated from a Gaussian smearing of 0.2 eV. Each energy had a search for lower electronic states. rev-vdW-DF2's also tested for a magnet, and the other methods have spin only where it found one. Wavenumbers are with the slab held still, so by the reduced mass the stretch of a bond to one of its atoms is too low, by up to about half where that atom is much the lighter. Reactants and products are each at their lowest found, and apart, from runs that aren't among those timed here. Atoms count as bonded within 1.22 times the sum of their covalent radii plus 0.1 Å, and hollows of different stacking aren't told apart.", "search": "The learned potential PET-MAD began 18 scans and 40 guesses with the bonds half made, and refined the lowest, which it also tried at 24 other places. Another learned potential climbed from 32 copies of the lowest tops. DFT tried 2 of the lowest paths, and a lower one may exist. Moves between sites and conformers are taken to be faster than the step. One calculator jumped between all these structures, which is the likely cause of any warning on its trajectory's energy.", "known_errors": ["Against 15 barriers of small molecules on Ru, Rh, Ir and NiAl, derived from measurements (three are those of functionals that match molecular beams, one of them RPBE), the mean absolute error was 0.41 eV (46% of the mean size) in rev-vdW-DF2, 0.50 (55%) in r²SCAN+rVV10, 0.35 (39%) in optB88-vdW and 0.16 (18%) in RPBE. On average rev-vdW-DF2 put the 7 from the gas 0.56 eV (77%) too low, the 5 splittings on the surface 0.29 eV (31%) too low and the 3 recombinations 0.28 eV (22%) too high. In rev-vdW-DF2, 29 differences between them of over 0.2 eV (0.87 on average) were 58% off, and 86% had the right sign. So rev-vdW-DF2 missed our pass mark (0.2 eV and 25%, with differences under 50% off and 85% right in sign). RPBE met it. Trends between faces are barely tested. No measured case had a halogen, a precursor or a large ligand, or was on Mo or a silicide.", "A random 162 steps were searched again on PET-MAD alone, about three times as hard and from another seed. In rev-vdW-DF2 its top was over 0.1 eV lower (about 14% of a typical barrier) in 24, and that much higher in 11. Only 10 of the lower ones were converged saddles that lead to the products, and those were at most 0.5 eV lower.", "As a test of the program alone, VASP made r²SCAN+rVV10 single points on the same structures for 1099 steps of smaller fragments without spin. Its barriers differed from our DFT code's by a mean 0.004 eV (0.6% of their mean size), and by at most 0.03."], "outcome": "The top is a saddle that was converged on DFT's forces, with a negative curvature along its mode. DFT relaxations from its two sides gave the structures before and after it. Those could stop at 0.05 eV/Å, so either may be a shelf and no true minimum.", "top_above_the_reactants_eV": {"rev-vdW-DF2": 1.85, "r²SCAN+rVV10": 1.95, "optB88-vdW": 1.96, "RPBE": 1.94, "range": "0.11 eV, 6% of their mean size (0.11 eV without RPBE)"}, "reaction_energy_eV": {"rev-vdW-DF2": 0.93, "r²SCAN+rVV10": 0.94, "optB88-vdW": 1.01, "RPBE": 1.0, "range": "0.08 eV, 8% of their mean size (0.08 eV without RPBE)", "signs": "agree"}, "rates": {"about": "By transition-state theory, at kT/h over the highest in free energy of the top and the two sides, with no tunnelling, diffusion or count of equivalent paths. Where two fragments meet, a constant is per site, and is to be multiplied by both coverages. The adsorbate's atoms vibrate harmonically on a rigid slab, with imaginary modes and those under 50 cm⁻¹ raised to that, which understates the entropy of what is loosely bound.", "°C": [200, 300, 400], "forward": {"rev-vdW-DF2_zero_point_change_to_the_top_eV": -0.18, "rev-vdW-DF2_prefactor_over_the_top_at_300_°C_per_s": "1.2e+13", "log10_rate_constant_per_s": {"rev-vdW-DF2": [-4.8, -1.6, 0.6], "r²SCAN+rVV10": [-5.8, -2.5, -0.1], "optB88-vdW": [-6.0, -2.6, -0.2], "RPBE": [-5.8, -2.4, 0.0], "range": [1.2, 1.0, 0.8], "range_without_RPBE": [1.2, 1.0, 0.8]}}, "backward": {"rev-vdW-DF2_zero_point_change_to_the_top_eV": -0.13, "rev-vdW-DF2_prefactor_over_the_top_at_300_°C_per_s": "4.7e+12", "log10_rate_constant_per_s": {"rev-vdW-DF2": [4.2, 5.7, 6.8], "r²SCAN+rVV10": [3.4, 5.0, 6.2], "optB88-vdW": [4.0, 5.5, 6.6], "RPBE": [4.1, 5.6, 6.7], "range": [0.8, 0.7, 0.6], "range_without_RPBE": [0.8, 0.7, 0.6]}}}, "in_rev-vdW-DF2": {"apart": {"CH2C(C)CH*": "C to 3 Ru; C to 1 Ru (×2); C to 2 Ru", "O*": "O to 3 Ru", "CH2C(C)C*": "C to 3 Ru (×2); C to 1 Ru (×2)", "OH*": "O to 3 Ru"}, "along_the_path": {"before": {"eV_against_the_top_on_the_structures_mesh": -1.63, "parting_C3–H4_Å": 1.1, "forming_H4–O8_Å": 2.6, "bonded": "C to 3 Ru; C to 1 Ru (×2); C to 2 Ru; O to 3 Ru"}, "top": {"eV_against_the_top_on_the_structures_mesh": 0.0, "parting_C3–H4_Å": 1.51, "forming_H4–O8_Å": 1.27, "bonded": "C to 3 Ru (×2); C to 1 Ru (×2); O to 3 Ru"}, "after": {"eV_against_the_top_on_the_structures_mesh": -0.82, "parting_C3–H4_Å": 3.22, "forming_H4–O8_Å": 0.97, "bonded": "C to 3 Ru (×2); C to 1 Ru (×2); O to 3 Ru"}}, "at_the_top": {"bonds_to_the_slab_Å": {"C1–Ru(s)": [1.99, 2.07, 2.1], "C2–Ru(s)": [2.05], "C3–Ru(s)": [2.0, 2.21, 2.26], "C5–Ru(s)": [2.38], "O8–Ru(s)": [2.06, 2.1, 2.28]}, "own_bonds_Å": {"C1–C2": 1.5, "C2–C3": 1.49, "C2–C5": 1.44, "C5–H6": 1.1, "C5–H7": 1.1}, "bader_charge_e": -1.65, "bader_charges_e": {"C1": -0.49, "C2": -0.06, "C3": -0.54, "H4": 0.42, "C5": -0.16, "H6": 0.06, "H7": 0.06, "O8": -0.94}, "work_function_eV": {"clean": 5.3, "with_it": 5.06}, "d_band_centre_of_the_bonded_atoms_when_clean_eV": -1.46, "largest_move_of_a_slab_atom_Å": 0.13, "wavenumbers_cm-1": "1674i 184 204 229 284 308 365 409 454 492 593 599 683 688 852 878 917 933 1100 1181 1321 1368 2966 3056", "structure_Å": "C1 0.00 0.00 1.29; C2 -1.24 -0.52 1.95; C3 -2.49 0.12 1.46; H4 -3.94 0.06 1.86; C5 -1.26 -1.96 2.11; H6 -0.33 -2.46 2.42; H7 -2.19 -2.43 2.46; O8 -5.16 0.06 1.50; Ru(s) -1.30 -0.97 -0.05; Ru(s) 0.10 1.57 0.08; Ru(s) 1.47 -0.89 0.13; Ru(s) -3.95 -0.92 0.08; Ru(s) -2.59 1.56 0.07; Ru(s) -6.67 -0.88 0.06; Ru(s) -5.33 1.51 0.06"}}, "run_times": ["a search for a fragment's poses with the learned potential PET-MAD (71 atoms): 126 s on 16 vCPUs (AMD EPYC).", "a search for a step's saddles with the learned potential PET-MAD (72 atoms): 823 s on 16 vCPUs (AMD EPYC).", "rev-vdW-DF2 search for a saddle and its ends in our DFT code, with the learned potential PET-MAD choosing the steps (72 atoms): 442 s on 16 vCPUs (AMD EPYC).", "rev-vdW-DF2 relaxation of a slab in our DFT code (64 atoms): 29 s on 16 vCPUs (AMD EPYC).", "rev-vdW-DF2 single point on a slab in our DFT code, with a search for lower electronic states, 3 runs (64 to 72 atoms): 16 to 310 s each on 16 vCPUs (AMD EPYC).", "r²SCAN+rVV10 single point on a slab in our DFT code, with a search for lower electronic states, 2 runs (64 to 72 atoms): 130 to 184 s each on 16 vCPUs (AMD EPYC).", "optB88-vdW single point on a slab in our DFT code, with a search for lower electronic states, 2 runs (64 to 72 atoms): 32 to 43 s each on 16 vCPUs (AMD EPYC).", "RPBE single point on a slab in our DFT code, with a search for lower electronic states, 2 runs (64 to 72 atoms): 24 to 35 s each on 16 vCPUs (AMD EPYC).", "searches for saddles and their ends with a learned potential, and not DFT (72 atoms): 15 s on one shared H100.", "rev-vdW-DF2 force constants of an adsorbate by finite differences in our DFT code, 2 runs (72 atoms): 253 to 276 s each on 16 vCPUs (AMD EPYC)."]}